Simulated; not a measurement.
{"formula": "CrVS4", "space_group": "C2", "property": "relaxed structure and formation energy", "method": {"name": "r²SCAN+rVV10", "program": "dft", "known_error": "On layered crystals in our tests, it missed measured formation enthalpies by 0.08 eV per atom and volumes by 1.9% on average. Its competing phases and elements may have used any of our builds. Put on one zero, their energies agreed within 0.13 meV per atom in nine of ten, but about one magnetic run in fifty ended in another state."}, "notes": ["A learned potential took the relaxation's first steps, and DFT finished it. No distortion of lower symmetry was looked for, except any that an order of spins or orbitals brings, so the crystal may be unstable against one.", "The hull is built from a list of measured and predicted phases of these elements, in the same method. Most of those were relaxed by a learned potential and then loosely by DFT, which in a few left the potential's cell as it was.", "In our tests the cohesive energies of 22 transition metals missed by 0.4 eV per atom on average, and a compound carries its elements' errors in proportion.", "A label such as S1 counts that element's sites, in the structure's order.", "The formation energy is relative to antiferromagnetic bcc Cr, bcc V and orthorhombic S₈.", "r²SCAN+rVV10 can choose the wrong magnetic order, or give one to a crystal that really has none."], "caution": "Some of these results are doubtful; see the notes after them.", "structure": {"cell": {"a": 11.877, "b": 3.343, "c": 5.675, "beta": 99.74}, "sites": [["Cr", "2a", 0, 0, 0], ["V", "2b", 0, 0.3909, 0.5], ["S", "4c", 0.1152, 0.4951, 0.8668], ["S", "4c", 0.1217, 0.9711, 0.3765]], "relaxed_in": "r²SCAN+rVV10", "before_relaxation": {"source": "a calculated one from the Alexandria database", "space_group": "C2/m", "cell": {"a": 13.155, "b": 3.23, "c": 5.48, "beta": 100.02}, "sites": [["Cr", "2a", 0, 0, 0], ["V", "2d", 0, 0.5, 0.5], ["S", "4i", 0.1125, 0, 0.3803], ["S", "4i", 0.3889, 0, 0.116]]}}, "values": {"formation_energy_eV_per_atom": -0.908, "energy_above_hull_meV_per_atom": 70, "cohesive_energy_eV_per_atom": 4.41, "band_gap_eV": 0.27, "gap_is_direct": false, "least_direct_gap_eV": 0.54, "density_g_per_cm3": 3.46, "volume_Å3_per_atom": 18.51, "magnetic_order": "ferromagnetic", "kind_of_order_is_decided_in_this_method": false, "net_moment_μB_per_formula_unit": 3.0, "dimensions_of_bonding": 2, "is_polar": true, "nearest_neighbours_Å": {"V–S": 2.21, "Cr–S": 2.35}, "neighbours": {"Cr": "6 S (2 at 2.35 and 4 at 2.37 Å) [CrS₆ octahedron]", "V": "6 S (2 at 2.21, 2 at 2.32 and 2 at 2.59 Å) [VS₆ octahedron, uneven bonds, angles 82 to 101°]", "S1": "1 V at 2.32 Å and 2 Cr at 2.35 and 2.37 Å", "S2": "2 V at 2.21 and 2.59 Å and 1 Cr at 2.37 Å"}, "shortest_distances_of_other_pairs_Å": {"Cr–V": 3.12, "Cr–Cr": 3.34, "V–V": 3.34}, "lowest_mixture_of_other_formulas": [{"formula": "Cr2S3", "space_group": "R-3", "share_of_atoms": 0.417, "formation_energy_eV_per_atom": -1.059, "structure_is_from": "the Materials Project"}, {"formula": "VS4", "space_group": "C2/c", "share_of_atoms": 0.312, "formation_energy_eV_per_atom": -0.661, "structure_is_from": "the Materials Project"}, {"formula": "V5S8", "space_group": "C2/m", "share_of_atoms": 0.271, "formation_energy_eV_per_atom": -1.218, "structure_is_from": "the Materials Project"}], "energy_above_that_mixture_meV_per_atom": 70}, "notes_on_the_results": {"notes": ["The crystal's relaxation began in space group C2/m with 6 atoms in the primitive cell, and didn't keep that symmetry.", "Through its 6 S, Cr shares edges with 2 Cr and 4 V. Through its 6 S, V shares edges with 4 Cr and 2 V.", "The strongest bonds, judged by their lengths, form layers, and the shortest contact between those is S–S at 3.55 Å.", "Another structure of this formula, one built by analogy with a form of CrVSe₄, in space group P-6m2, lies 32 meV per atom above the crystal.", "The magnetic order is undecided, since an order that lay near or below parallel spins in rougher runs has no final run on this structure.", "The band gap is indirect, from Γ to a point near k = (0.28, 0.5, −0.35). Both edges of the gap belong to the majority spin. The least direct gap within one spin lies at a point near k = (0.19, 0.06, 0.19). Here k is in the reciprocal axes of the conventional cell.", "Calculated moments can open a gap as narrow as this crystal's in one that is really a metal, as r²SCAN's do in TaSe₂, though a real gap may also be wider."]}, "run_times": {"relaxation_and_ground_state": ["The learned potential PET-OMat, first guess at the structure, which DFT may not use (6 atoms): 10 s on 4 vCPUs (AMD EPYC).", "r²SCAN+rVV10 single point, 6 runs (6 atoms): from 7 s (288 k-points, light settings) to 28 s (288 k-points, spin-polarised, light settings) on 4 vCPUs (AMD EPYC), summing to 83 s.", "r²SCAN+rVV10 single point, 20 runs (spin-polarised): from 7 s (12 atoms, 144 k-points, light settings) to 31 s (24 atoms, 96 k-points, light settings) on 16 vCPUs (AMD EPYC), summing to 4.8 min.", "r²SCAN+rVV10 relaxation, 10 runs (spin-polarised): from 16 s (6 atoms, 405 k-points, 4 steps) to 89 s (24 atoms, 224 k-points, 5 steps) on 16 vCPUs (AMD EPYC), summing to 6.4 min.", "r²SCAN+rVV10 single point with band energies, 3 runs (6 atoms, 330 k-points, spin-polarised): from 16 s (bands at 30 k-points) to 18 s (bands at 84 k-points) on 16 vCPUs (AMD EPYC), summing to 51 s.", "Together these used 3.3 vCPU-hours."]}}